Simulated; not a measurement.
{"formula": "Zr3ZnN", "space_group": "Cmcm", "property": "phonon-limited electrical resistivity", "method": {"name": "Harmonic phonons and their coupling to the electrons by linear response in r²SCAN, without spin–orbit coupling, and then the Boltzmann equation, whose result our own script scales to the converged plasma energy", "program": "dft", "known_error": "In our tests it gave 0.35 to 1.6 times the measured resistivities of 37 compounds, and typically 0.85 times."}, "notes": ["The mesh of phonons stands for a supercell 11 Å wide. The electrons' smearing of 0.4 eV, with which the phonons were calculated, can hide a weak charge-density wave. For the sums over the Fermi surface, the phonons and their coupling were interpolated onto a much denser mesh.", "The resistivity that is given without an axis is the inverse of the conductivity's mean over directions, the mean free path is a mean too, and the plasma energy a root mean square.", "The mean free path isn't scaled to the converged plasma energy, and its convergence with the mesh for the Fermi surface wasn't checked. With an eighth of the points on the mesh for the Fermi surface, the resistivity comes out within 1%, and the wire's differs by under 1%. The full mesh's density of states is within 3% of the converged one. The phonons' own mesh wasn't refined. At q = (0, 0, 0.5), q = (0, 1, 0), q = (0.5, 0.5, 0) and q = (0.5, 0.5, 0.5) in the reciprocal axes of the cell that is given, where a distortion would double the primitive cell, the phonons are merely interpolated, so an instability there could be missed.", "In our tests on 20 superconductors, λ in r²SCAN was typically 1.5 times the value inferred from experiment."], "values": {"resistivity_300K_microohm_cm": 57, "resistivity_by_axis_300K_microohm_cm": {"a": 29, "b": 170, "c": 81}, "resistivity_rise_300K_percent_per_K": 0.37, "resistivity_77K_microohm_cm": 8.3, "resistivity_of_8nm_wire_along_best_of_three_axes_300K_microohm_cm": 36, "current_weighted_mean_free_path_300K_nm": 3.4, "drude_lifetime_300K_fs": 7.9, "electronic_thermal_conductivity_by_wiedemann_franz_300K_W_per_m_K": 13, "plasma_energy_eV": 3.3, "plasma_energy_by_axis_eV": {"a": 4.7, "b": 1.8, "c": 2.6}, "root_mean_square_fermi_speed_1e6_m_per_s": 0.32, "states_of_both_spins_at_fermi_level_per_eV_per_atom": 0.69, "electron_phonon_coupling_lambda": 0.52, "transport_electron_phonon_coupling": 0.56, "phonon_energy_below_which_half_of_the_transport_coupling_lies_meV": 18, "phonon_energy_below_which_half_of_the_resistivity_at_77K_lies_meV": 15}, "structure": {"cell": {"a": 3.352, "b": 11.491, "c": 8.885}, "sites": [["Zr", "4c", 0, 0.0499, 0.25], ["Zr", "8f", 0, 0.374, 0.0489], ["Zn", "4c", 0, 0.7442, 0.25], ["N", "4a", 0, 0, 0]], "relaxed_in": "r²SCAN", "starting_structure": "a calculated one from the Materials Project"}, "ground_state": {"method": "r²SCAN", "program": "dft", "energy_above_hull_meV_per_atom": 0, "magnetic_order": "none"}, "notes_on_the_results": {"notes": ["In μΩ cm, the resistivity is 1207 times the transport coupling, λ_tr, over the square of the plasma energy in eV, times 0.94 for how fully 300 K excites the phonons, and times 0.97 for the rest: the current favours the states that scatter least, and the bands change within kT of the Fermi level. The rise with temperature and the value at 77 K are by Ziman's formula, which at 77 K lay 10 to 80% above the full Boltzmann equation in our tests.", "The wire is a square one along a, the best of three directions at right angles, whose walls scatter every electron diffusely. Wires in other directions may differ: in our two tests on cubic metals, they gave up to 7% more in NiAl, and about twice as much in ReO₃."]}, "run_times": {"this_property": ["r²SCAN single point, 2 runs (10 atoms): 9 s (81 k-points) and 29 s (576 k-points) on 4 vCPUs.", "r²SCAN relaxation (10 atoms, 288 k-points, 2 steps): 32 s on 4 vCPUs (Intel Xeon Platinum 8175M).", "r²SCAN DFPT electron–phonon coupling with its ground state, Boltzmann resistivity and Eliashberg equations (10 atoms, 270 k-points, 10-point q-mesh, 5,120-point fine k- and q-mesh): 61 min on 60 vCPUs (Intel Xeon).", "Together these used 61 vCPU-hours."]}}